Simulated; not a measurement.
{"material": "TaRh₃ on BeTe(110)", "family": "metallic compounds on III–V and II–VI semiconductors", "design": {"semiconductor": "BeTe", "face": "(110)", "contact": "TaRh3"}, "name": "TaRh₃ on BeTe(110)", "semiconductor": "BeTe", "semiconductor_face": "(110)", "contact": "TaRh3", "contact_structure": "relaxed from COD 1537859", "contact_space_group": "Pm-3m", "spin": "none, so any magnetic order is left out", "terminating_element": null, "segregated_element": null, "method": "Periodic cells of alternating semiconductor and contact, each with two interfaces and its own orientation of the contact, which takes the strain. The learned potential PET-MAD chose each cell's endings and arrangement. Our DFT code then relaxed all but the semiconductor's middle in r²SCAN (PAW, 480 eV). A barrier joins r²SCAN's Fermi level to the bulk's HSE06 band edges through the electrostatic potential in that middle, with spin–orbit coupling in the valence edge. It and the interface energy are means of the cell's two interfaces. The interface energy is against the bulk semiconductor and the strained contact, whose strain energy is the learned potential's, at the chemical potentials given, which are in the middle of any range that is left free, and against the pure element for any added atoms. That with no reservoir has each cell at the potentials that favour it least, of those that the two crystals allow. A relaxation has settled once its forces are under 0.12 eV/Å and the next step promises under 0.03 eV, or once they are under 0.35 eV/Å and two steps have gained under 0.03 eV.", "check_against_measurements": {"summary": "This method failed its comparison with measurements on such contacts. Against 47 published barriers of cleanly laid contacts on III–V crystals, nearly all pure metals and two on an antimony-covered face, it was 0.30 eV off (root mean square), and 0.19 eV too low on average. The difference between two contacts on one crystal was 0.22 eV off, which is worse than the 0.17 eV of predicting none, though the difference between two semiconductors under one metal did beat that. These compounds, the ordered alloys and interface energies are unchecked. So these values are this method's, and aren't known to be a real contact's.", "properties": {}}, "notes": ["with one cell, the barrier is that of the arrangement found, and another search could give a different one", "every interface is clean and at 0 K; the search lets the outer 3 to 4 Å of each crystal mix, which for a reactive metal can take up most or all of the contact, as that may be only 11 Å thick", "the search is short and can miss the lowest arrangement, and the barriers have no image lowering or band bending", "the k-mesh is shifted to leave out the zone's centre, so states at a band's very edge aren't sampled; a negative barrier means that the Fermi level lies in the band, and its size is rough", "VASP supplied the band edges' small steps from the k-mesh to the true extrema, and the spin–orbit shift", "the comparison with measurements above has no II–VI crystal; in a separate one, electron barriers on ZnS, ZnTe and CdTe were nearly 0.4 eV too low"], "electron_barrier_eV": 2.31, "hole_barrier_eV": 0.1, "hse06_band_gap_eV": 2.41, "interface_energy_J_per_m2": 0.82, "interface_energy_with_no_reservoir_J_per_m2": 1.32, "values_are": "means over the cells", "cells_without_a_result": 0, "barrier_standard_error_eV": 0.14, "barrier_standard_error_is": "from the 0.14 eV by which such a contact's cells usually scatter", "chemical_potentials_against_the_elements_eV": {"Be": -0.47, "Te": -0.47, "Ta": -1.3, "Rh": -0.43}, "cells": [{"contact_face": "(100)", "contact_strains_percent": [3.6, -2.3], "area_angstrom2": 90.6, "formula": "Be55Rh66Ta18Te56", "electron_barrier_eV": 2.31, "hole_barrier_eV": 0.1, "interface_energy_J_per_m2": 0.82, "depth_of_the_deepest_atom_whose_bonding_differs_from_the_bulks_angstrom": 4.0, "k_mesh": [4, 2, 1], "largest_force_eV_per_angstrom": 0.035, "relaxation_settled": true, "thickest_mixed_layer_angstrom": 0.0, "contact_atoms": 84, "contact_atoms_over_3.6_angstrom_from_the_semiconductors": 49, "structure_from_the_learned_potential": {"lattice_angstrom": [[8.005, 0.0, 0.0], [0.0, 11.32, 0.0], [-2.012, 4.744, 41.061]], "species": ["Rh", "Rh", "Rh", "Rh", "Ta", "Rh", "Rh", "Ta", "Ta", "Ta", "Ta", "Ta", "Rh", "Rh", "Rh", "Rh", "Rh", "Rh", "Rh", "Rh", "Rh", "Rh", "Rh", "Rh", "Be", "Be", "Be", "Be", "Be", "Te", "Te", "Te", "Te", "Te", "Te", "Te", "Te", "Be", "Be", "Te", "Te", "Be", "Be", "Te", "Te", "Be", "Be", "Be", "Be", "Be", "Be", "Te", "Te", "Te", "Te", "Te", "Te", "Te", "Te", "Be", "Be", "Be", "Be", "Te", "Te", "Te", "Te", "Be", "Be", "Be", "Be", "Te", "Te", "Te", "Te", "Be", "Be", "Be", "Be", "Te", "Te", "Te", "Te", "Be", "Be", "Be", "Be", "Te", "Te", "Te", "Te", "Be", "Be", "Be", "Be", "Te", "Te", "Te", "Te", "Be", "Be", "Be", "Be", "Te", "Te", "Te", "Te", "Be", "Be", "Be", "Be", "Te", "Te", "Be", "Be", "Te", "Te", "Be", "Be", "Be", "Be", "Te", "Te", "Te", "Te", "Te", "Te", "Te", "Te", "Be", "Be", "Be", "Be", "Be", "Be", "Rh", "Rh", "Rh", "Rh", "Rh", "Rh", "Rh", "Rh", "Rh", "Rh", "Rh", "Rh", "Ta", "Ta", "Ta", "Ta", "Rh", "Rh", "Rh", "Rh", "Ta", "Ta", "Rh", "Rh", "Rh", "Rh", "Rh", "Rh", "Rh", "Rh", "Rh", "Rh", "Rh", "Rh", "Rh", "Rh", "Rh", "Rh", "Rh", "Rh", "Rh", "Rh", "Ta", "Ta", "Ta", "Ta", "Ta", "Ta", "Rh", "Rh", "Rh", "Rh", "Rh", "Rh", "Rh", "Rh", "Rh", "Rh", "Rh", "Rh"], "cartesian_positions_angstrom": [[6.007, 10.047, -17.75], [2.0, 10.047, -17.749], [2.016, 6.226, -17.712], [5.993, 6.227, -17.711], [4.003, 8.131, -17.727], [2.014, 2.488, -17.678], [5.994, 2.488, -17.677], [8.006, 8.108, -17.701], [8.006, 4.374, -17.665], [4.003, 0.56, -17.665], [8.006, 0.566, -17.652], [4.003, 4.377, -17.584], [2.005, 8.205, -15.878], [6.009, 8.206, -15.878], [8.009, 9.956, -15.846], [4.006, 9.952, -15.851], [8.009, 6.271, -15.816], [8.008, 2.449, -15.755], [6.003, 0.499, -15.755], [2.01, 0.499, -15.755], [4.007, 6.321, -15.737], [5.976, 4.396, -15.707], [2.034, 4.397, -15.708], [4.006, 2.435, -15.643], [8.007, 0.386, -14.522], [4.005, 0.369, -14.497], [4.004, 4.473, -14.44], [2.01, 10.027, -14.264], [6.006, 10.028, -14.264], [1.948, 6.457, -14.032], [1.944, 2.405, -14.028], [6.065, 6.458, -14.033], [6.067, 2.404, -14.027], [8.013, 10.208, -12.61], [4.011, 10.195, -12.596], [4.005, 4.34, -11.836], [0.002, 4.409, -11.746], [1.96, 3.079, -11.602], [6.05, 3.079, -11.6], [1.995, 7.237, -10.069], [6.013, 7.236, -10.069], [4.006, 11.278, -10.12], [8.008, 11.278, -10.11], [2.004, 1.338, -9.996], [6.008, 1.338, -9.996], [4.003, 5.923, -9.874], [8.006, 5.88, -9.81], [2.006, 8.483, -8.043], [5.999, 8.482, -8.043], [2.004, 2.839, -7.983], [6.005, 2.839, -7.983], [0.002, 9.914, -8.048], [4.004, 9.923, -8.05], [4.005, 4.255, -8.014], [8.007, 4.243, -7.962], [6.004, 7.075, -6.004], [6.004, 1.415, -6.004], [2.001, 7.075, -6.004], [2.001, 1.415, -6.004], [0.0, 0.0, -6.004], [0.0, 5.66, -6.004], [4.002, 0.0, -6.004], [4.002, 5.66, -6.004], [0.0, 9.905, -4.002], [0.0, 4.245, -4.002], [4.002, 9.905, -4.002], [4.002, 4.245, -4.002], [2.001, 2.83, -4.002], [2.001, 8.49, -4.002], [6.004, 2.83, -4.002], [6.004, 8.49, -4.002], [2.001, 1.415, -2.001], [2.001, 7.075, -2.001], [6.004, 1.415, -2.001], [6.004, 7.075, -2.001], [4.002, 5.66, -2.001], [4.002, 0.0, -2.001], [0.0, 5.66, -2.001], [0.0, 0.0, -2.001], [4.002, 4.245, 0.0], [4.002, 9.905, 0.0], [0.0, 4.245, 0.0], [0.0, 9.905, 0.0], [6.004, 8.49, 0.0], [6.004, 2.83, 0.0], [2.001, 8.49, 0.0], [2.001, 2.83, 0.0], [6.004, 7.075, 2.001], [6.004, 1.415, 2.001], [2.001, 7.075, 2.001], [2.001, 1.415, 2.001], [0.0, 0.0, 2.001], [0.0, 5.66, 2.001], [4.002, 0.0, 2.001], [4.002, 5.66, 2.001], [0.0, 9.905, 4.002], [0.0, 4.245, 4.002], [4.002, 9.905, 4.002], [4.002, 4.245, 4.002], [2.001, 2.83, 4.002], [2.001, 8.49, 4.002], [6.004, 2.83, 4.002], [6.004, 8.49, 4.002], [2.001, 1.415, 6.004], [2.001, 7.075, 6.004], [6.004, 1.415, 6.004], [6.004, 7.075, 6.004], [4.002, 5.66, 6.004], [4.002, 0.0, 6.004], [0.0, 5.66, 6.004], [0.0, 0.0, 6.004], [8.005, 9.794, 7.962], [4.002, 9.794, 7.962], [1.996, 3.091, 7.838], [5.998, 3.091, 7.838], [8.001, 4.418, 8.051], [3.998, 4.418, 8.051], [2.001, 8.406, 8.098], [6.003, 8.406, 8.098], [8.003, 0.188, 9.57], [4.0, 0.188, 9.57], [6.001, 1.506, 9.781], [1.999, 1.506, 9.781], [2.0, 7.355, 10.533], [6.002, 7.356, 10.534], [3.993, 10.84, 11.952], [7.996, 10.84, 11.952], [7.997, 3.744, 11.95], [3.995, 3.744, 11.95], [3.994, 7.211, 12.208], [7.997, 7.211, 12.208], [1.994, 1.666, 12.358], [5.996, 1.667, 12.358], [1.994, 8.848, 12.451], [5.996, 8.848, 12.451], [3.994, 1.595, 13.556], [7.996, 1.595, 13.556], [5.996, 10.962, 13.6], [1.993, 10.962, 13.6], [5.996, 3.499, 13.687], [1.994, 3.499, 13.686], [3.996, 8.995, 13.706], [7.998, 8.995, 13.706], [5.997, 7.141, 13.821], [1.995, 7.142, 13.823], [3.996, 5.411, 13.846], [7.998, 5.411, 13.846], [1.99, 1.571, 15.569], [5.993, 1.57, 15.57], [5.993, 9.078, 15.616], [1.991, 9.079, 15.616], [7.996, 11.018, 15.596], [3.994, 11.018, 15.596], [7.996, 3.407, 15.635], [3.994, 3.407, 15.635], [5.993, 5.318, 15.689], [1.991, 5.316, 15.689], [3.994, 7.243, 15.709], [7.996, 7.243, 15.709], [5.996, 7.233, 17.598], [5.997, 3.422, 17.573], [5.996, 11.0, 17.548], [1.994, 7.231, 17.597], [1.994, 3.421, 17.574], [1.994, 11.001, 17.547], [7.996, 5.32, 17.599], [7.996, 1.549, 17.548], [7.997, 9.134, 17.578], [3.994, 5.32, 17.6], [3.994, 1.549, 17.548], [3.993, 9.134, 17.578], [7.996, 7.233, 19.507], [7.998, 3.434, 19.494], [7.996, 10.992, 19.496], [3.993, 7.234, 19.507], [3.991, 3.434, 19.495], [3.993, 10.991, 19.496], [5.993, 5.333, 19.51], [5.993, 1.549, 19.493], [5.994, 9.113, 19.516], [1.991, 5.34, 19.511], [1.991, 1.543, 19.497], [1.991, 9.113, 19.507], [5.997, 7.218, 21.44], [5.997, 3.45, 21.401], [5.997, 10.985, 21.421], [1.994, 7.231, 21.444], [1.994, 3.452, 21.408], [1.994, 10.973, 21.425], [7.999, 5.35, 21.415], [7.998, 1.55, 21.406], [7.994, 9.103, 21.443], [3.992, 5.35, 21.415], [3.993, 1.55, 21.406], [3.997, 9.103, 21.443]]}, "structure_relaxed_in_r2scan": {"lattice_angstrom": [[8.005, 0.0, 0.0], [0.0, 11.32, 0.0], [-2.008, 4.741, 41.05]], "species": ["Rh", "Rh", "Rh", "Rh", "Ta", "Rh", "Rh", "Ta", "Ta", "Ta", "Ta", "Ta", "Rh", "Rh", "Rh", "Rh", "Rh", "Rh", "Rh", "Rh", "Rh", "Rh", "Rh", "Rh", "Be", "Be", "Be", "Be", "Be", "Te", "Te", "Te", "Te", "Te", "Te", "Te", "Te", "Be", "Be", "Te", "Te", "Be", "Be", "Te", "Te", "Be", "Be", "Be", "Be", "Be", "Be", "Te", "Te", "Te", "Te", "Te", "Te", "Te", "Te", "Be", "Be", "Be", "Be", "Te", "Te", "Te", "Te", "Be", "Be", "Be", "Be", "Te", "Te", "Te", "Te", "Be", "Be", "Be", "Be", "Te", "Te", "Te", "Te", "Be", "Be", "Be", "Be", "Te", "Te", "Te", "Te", "Be", "Be", "Be", "Be", "Te", "Te", "Te", "Te", "Be", "Be", "Be", "Be", "Te", "Te", "Te", "Te", "Be", "Be", "Be", "Be", "Te", "Te", "Be", "Be", "Te", "Te", "Be", "Be", "Be", "Be", "Te", "Te", "Te", "Te", "Te", "Te", "Te", "Te", "Be", "Be", "Be", "Be", "Be", "Be", "Rh", "Rh", "Rh", "Rh", "Rh", "Rh", "Rh", "Rh", "Rh", "Rh", "Rh", "Rh", "Ta", "Ta", "Ta", "Ta", "Rh", "Rh", "Rh", "Rh", "Ta", "Ta", "Rh", "Rh", "Rh", "Rh", "Rh", "Rh", "Rh", "Rh", "Rh", "Rh", "Rh", "Rh", "Rh", "Rh", "Rh", "Rh", "Rh", "Rh", "Rh", "Rh", "Ta", "Ta", "Ta", "Ta", "Ta", "Ta", "Rh", "Rh", "Rh", "Rh", "Rh", "Rh", "Rh", "Rh", "Rh", "Rh", "Rh", "Rh"], "cartesian_positions_angstrom": [[6.008, 10.059, -17.757], [2.002, 10.059, -17.757], [2.015, 6.223, -17.71], [5.995, 6.223, -17.71], [4.005, 8.136, -17.727], [2.015, 2.477, -17.68], [5.994, 2.477, -17.68], [8.007, 8.111, -17.708], [8.007, 4.363, -17.663], [4.005, 0.547, -17.666], [8.007, 0.557, -17.659], [4.005, 4.362, -17.622], [2.003, 8.216, -15.904], [6.007, 8.216, -15.904], [8.007, 9.928, -15.836], [4.005, 9.928, -15.832], [8.007, 6.28, -15.846], [8.007, 2.442, -15.788], [6.004, 0.503, -15.76], [2.005, 0.503, -15.76], [4.005, 6.309, -15.792], [5.972, 4.381, -15.741], [2.038, 4.381, -15.741], [4.005, 2.437, -15.682], [8.007, 0.381, -14.514], [4.005, 0.385, -14.491], [4.004, 4.497, -14.379], [2.005, 10.064, -14.21], [6.005, 10.064, -14.21], [1.941, 6.456, -14.079], [1.943, 2.408, -14.041], [6.068, 6.456, -14.079], [6.066, 2.408, -14.041], [8.007, 10.138, -12.63], [4.005, 10.132, -12.621], [4.004, 4.339, -11.839], [0.001, 4.425, -11.738], [1.955, 3.076, -11.62], [6.053, 3.075, -11.62], [1.995, 7.215, -10.055], [6.012, 7.213, -10.057], [4.003, 11.3, -10.055], [8.006, 11.299, -10.033], [1.999, 1.345, -10.005], [6.008, 1.344, -10.004], [4.003, 5.906, -9.867], [8.006, 5.859, -9.807], [2.008, 8.473, -8.033], [5.998, 8.471, -8.034], [2.002, 2.845, -7.968], [6.004, 2.845, -7.968], [-0.0, 9.9, -8.04], [4.004, 9.91, -8.046], [4.003, 4.254, -8.012], [8.005, 4.244, -7.961], [6.004, 7.075, -6.004], [6.004, 1.415, -6.004], [2.001, 7.075, -6.004], [2.001, 1.415, -6.004], [0.0, 0.0, -6.004], [0.0, 5.66, -6.004], [4.002, 0.0, -6.004], [4.002, 5.66, -6.004], [0.0, 9.905, -4.002], [0.0, 4.245, -4.002], [4.002, 9.905, -4.002], [4.002, 4.245, -4.002], [2.001, 2.83, -4.002], [2.001, 8.49, -4.002], [6.004, 2.83, -4.002], [6.004, 8.49, -4.002], [2.001, 1.415, -2.001], [2.001, 7.075, -2.001], [6.004, 1.415, -2.001], [6.004, 7.075, -2.001], [4.002, 5.66, -2.001], [4.002, 0.0, -2.001], [0.0, 5.66, -2.001], [0.0, 0.0, -2.001], [4.002, 4.245, 0.0], [4.002, 9.905, 0.0], [0.0, 4.245, 0.0], [0.0, 9.905, 0.0], [6.004, 8.49, 0.0], [6.004, 2.83, 0.0], [2.001, 8.49, 0.0], [2.001, 2.83, 0.0], [6.004, 7.075, 2.001], [6.004, 1.415, 2.001], [2.001, 7.075, 2.001], [2.001, 1.415, 2.001], [0.0, 0.0, 2.001], [0.0, 5.66, 2.001], [4.002, 0.0, 2.001], [4.002, 5.66, 2.001], [0.0, 9.905, 4.002], [0.0, 4.245, 4.002], [4.002, 9.905, 4.002], [4.002, 4.245, 4.002], [2.001, 2.83, 4.002], [2.001, 8.49, 4.002], [6.004, 2.83, 4.002], [6.004, 8.49, 4.002], [2.001, 1.415, 6.004], [2.001, 7.075, 6.004], [6.004, 1.415, 6.004], [6.004, 7.075, 6.004], [4.002, 5.66, 6.004], [4.002, 0.0, 6.004], [0.0, 5.66, 6.004], [0.0, 0.0, 6.004], [8.003, 9.802, 7.977], [4.001, 9.802, 7.977], [2.0, 3.084, 7.828], [6.002, 3.084, 7.828], [8.004, 4.409, 8.045], [4.002, 4.409, 8.045], [2.0, 8.421, 8.066], [6.002, 8.421, 8.066], [8.002, 0.194, 9.588], [4.0, 0.194, 9.588], [6.001, 1.516, 9.786], [1.998, 1.516, 9.786], [1.999, 7.308, 10.544], [6.001, 7.308, 10.544], [3.999, 10.843, 11.968], [8.001, 10.843, 11.968], [8.001, 3.748, 11.986], [3.999, 3.748, 11.986], [3.999, 7.236, 12.158], [8.002, 7.236, 12.158], [1.997, 1.689, 12.32], [6.0, 1.69, 12.32], [1.997, 8.849, 12.453], [6.0, 8.849, 12.454], [3.998, 1.583, 13.585], [8.001, 1.583, 13.585], [6.0, 10.952, 13.635], [1.997, 10.952, 13.636], [6.0, 3.498, 13.739], [1.997, 3.499, 13.739], [3.998, 8.996, 13.708], [8.001, 8.996, 13.708], [6.0, 7.114, 13.819], [1.997, 7.115, 13.819], [3.998, 5.418, 13.875], [8.001, 5.418, 13.875], [1.997, 1.556, 15.599], [5.999, 1.555, 15.6], [6.0, 9.068, 15.62], [1.997, 9.068, 15.621], [8.001, 11.011, 15.596], [3.998, 11.011, 15.596], [8.001, 3.394, 15.642], [3.998, 3.394, 15.642], [6.0, 5.312, 15.693], [1.997, 5.311, 15.693], [3.999, 7.244, 15.724], [8.0, 7.244, 15.724], [5.999, 7.23, 17.595], [5.999, 3.42, 17.578], [5.999, 10.99, 17.561], [1.997, 7.23, 17.594], [1.997, 3.42, 17.58], [1.997, 10.99, 17.561], [8.0, 5.308, 17.592], [8.001, 1.539, 17.555], [8.001, 9.134, 17.57], [3.998, 5.308, 17.592], [3.998, 1.539, 17.555], [3.998, 9.134, 17.57], [7.999, 7.234, 19.498], [8.002, 3.423, 19.495], [7.999, 10.984, 19.496], [4.0, 7.234, 19.498], [3.996, 3.423, 19.495], [3.999, 10.984, 19.496], [5.999, 5.327, 19.499], [5.999, 1.543, 19.495], [5.999, 9.104, 19.51], [1.997, 5.334, 19.498], [1.997, 1.537, 19.498], [1.997, 9.104, 19.504], [5.999, 7.206, 21.425], [5.999, 3.448, 21.398], [5.999, 10.982, 21.41], [1.997, 7.216, 21.428], [1.997, 3.452, 21.401], [1.997, 10.973, 21.413], [8.002, 5.347, 21.4], [8.002, 1.541, 21.409], [7.999, 9.095, 21.436], [3.996, 5.347, 21.4], [3.997, 1.541, 21.409], [3.999, 9.095, 21.436]]}}], "notes_on_the_results": {"notes": ["the search could add or remove atoms at the chemical potentials given, as if from a reservoir, and the interface energy includes what that gained; had the two crystals been their only source, with pure elements left over, the same cells would give 1.32 J/m², or less if those elements reacted in turn"]}, "run_times": ["structure search with the learned potential PET-MAD, 4 runs (98 to 197 atoms): 590 to 1,173 s each on 16 vCPUs (AMD EPYC, Intel Xeon).", "r²SCAN relaxation in our DFT code (195 atoms): 591 s on 16 vCPUs (Intel Xeon).", "r²SCAN single point in our DFT code (195 atoms): 302 s on 60 vCPUs (AMD EPYC)."]}